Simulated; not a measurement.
{"step": "RuCp2* → Ru(cyclo[CCHCHCHCH])(Cp)* + H*", "abbreviations": {"Cp": "cyclopentadienyl, C5H5"}, "face": "Ru(0001)", "about": "Part of a network of reactions for the thermal atomic layer deposition of Ru on itself. The slab was cut from the crystal at rev-vdW-DF2's lattice (a = 2.711, c = 4.276 Å), and is 6.4 Å thick, with its lowest 50% of atoms held. In rev-vdW-DF2's tests of this slab with Cl, CO and an adatom, a finer k-mesh than the energies' moved an energy of adsorption by up to 0.01 eV (0.5%), a wider cell (where the site was the same) by 0.01 eV (0.6%), and more held layers by 0.07 eV (3.3%), where the percentages are of those energies' mean size.", "method": "Plane-wave PAW DFT in our DFT code. rev-vdW-DF2 made the structures and vibrations, from starts that learned potentials proposed, and r²SCAN+rVV10, optB88-vdW and RPBE are single points on those structures. optB88-vdW is close kin to rev-vdW-DF2, so their agreement shows little. RPBE has no dispersion, so it binds large fragments too weakly, to the slab and to each other. A star marks what is adsorbed. Energies are electronic, with no zero-point energy unless they say so. PET-MAD ran with D3 dispersion. The slab is Ru100, with its lowest 50 atoms held, in a cell of 1.59 nm² by 27.5 Å, with a dipole correction. Its k-mesh is 2×2 shifted for structures and 3×3 shifted for energies, which are extrapolated from a Gaussian smearing of 0.2 eV. Each energy had a search for lower electronic states. rev-vdW-DF2's also tested for a magnet, and the other methods have spin only where it found one. In a bond or a structure the slab's atoms are marked (s) and the layer's (l), and z is from the slab's highest atom under the layer alone. Atoms count as bonded within 1.22 times the sum of their covalent radii plus 0.1 Å, and hollows of different stacking aren't told apart. Wavenumbers are with the slab held still, so by the reduced mass the stretch of a bond to one of its atoms is too low, by up to about half where that atom is much the lighter. The layer is held still too, so the stretch of a heavy atom's bond to one of its light atoms can be several times too low. The layer's copies are spectators, and whatever the equation names is added to them. Every structure has that same count, which stay whole on the slab but are arranged anew, and its energy is taken against the layer alone, as its own search arranged it, which needn't be the lowest way. What is added can squeeze the spectators into the rest of a small cell, which can cost more than on a wide face at this coverage. Only a metal atom that is added, bare or in a complex, may bond to spectators, and not if one of its ligands is their like. Any other bond to one counts as another species, and so as another step. Whether such a layer would form, or last at a process's temperature, isn't tested here. Each reactant and product is at its lowest found, in a cell of its own with the whole layer. But RuCp2* was sought by landing the free molecule, so a lower form may lie behind a barrier. A path may pass through such a form, and the values still count from the given one.", "the_layer_alone_in_rev-vdW-DF2": {"copies_by_their_bonds": {"O to 3 Ru": 16}}, "search": "The learned potential PET-MAD began 18 scans and 40 guesses with the bonds half made, tried tops in 96 further arrangements of the spectators, and refined the lowest. DFT tried 3 of its lowest paths, and a lower one may exist. Moves between sites, of the spectators too, are taken to be faster than the step.", "known_errors": ["Against 15 barriers of small molecules on Ru, Rh, Ir and NiAl, derived from measurements (three are those of functionals that match molecular beams, one of them RPBE), the mean absolute error was 0.41 eV (46% of the mean size) in rev-vdW-DF2, 0.50 (55%) in r²SCAN+rVV10, 0.35 (39%) in optB88-vdW and 0.16 (18%) in RPBE. On average rev-vdW-DF2 put the 7 from the gas 0.56 eV (77%) too low, the 5 splittings on the surface 0.29 eV (31%) too low and the 3 recombinations 0.28 eV (22%) too high. In rev-vdW-DF2, 29 differences between them of over 0.2 eV (0.87 on average) were 58% off, and 86% had the right sign. So rev-vdW-DF2 missed our pass mark (0.2 eV and 25%, with differences under 50% off and 85% right in sign). RPBE met it. Trends between faces are barely tested. No measured case had a halogen, a precursor or a large ligand, or was on Mo or a silicide.", "In all 26 whole reactions that were checked against tabulated enthalpies (of metal halides, carbonyls and RuO₄), all four methods put the way from the gaseous precursor to the film too far uphill, by a mean 1.6 to 1.9 eV a molecule (47% to 57% of the mean size). Their spread doesn't show this error, and how it's shared among the steps is unknown.", "That check is of clean faces. Among spectators only two values were checked, water's binding among O on Ru and CO's barrier to burning among O on Rh (with 0.44 of a layer, against the measured 0.5), and the mean absolute error was 0.18 eV (20% of the mean size) in rev-vdW-DF2, 0.33 (37%) in r²SCAN+rVV10, 0.18 (21%) in optB88-vdW and 0.27 (30%) in RPBE. These are too few for a pass.", "A lower arrangement may exist. A fragment that is no step's reactant has seldom had such a start.", "It found one for 1 of the 2 that had none.", "In 14 random cases with no spin in the narrower cells, VASP's r²SCAN+rVV10 gave the saddles' heights over their two ends within 0.008 eV of this program's on average (1.0% of their mean size), and 0.04 eV at worst."], "outcome": "The top is a saddle that was converged on DFT's forces, with a negative curvature along its mode. DFT relaxations from its two sides gave the structures before and after it. Those could stop at 0.05 eV/Å, so either may be a shelf and no true minimum.", "top_above_the_reactants_eV": {"clean": {"rev-vdW-DF2": 0.27, "r²SCAN+rVV10": 0.28, "optB88-vdW": 0.31, "RPBE": 0.23}}, "top_above_the_free_molecule_eV": {"clean": {"rev-vdW-DF2": -0.85, "r²SCAN+rVV10": -1.15, "optB88-vdW": -0.76, "RPBE": 0.75}}, "rates": {"about": "By transition-state theory, at kT/h over the highest in free energy of the top and the two sides, with no tunnelling, diffusion or count of equivalent paths. Where two fragments meet, a constant is per site, and is to be multiplied by both coverages. The adsorbate's atoms vibrate harmonically on a rigid slab, with imaginary modes and those under 50 cm⁻¹ raised to that, which understates the entropy of what is loosely bound. They leave out the layer's own vibrations and the entropy of its arrangements. The products apart have no energy here, so no rise to them is counted.", "°C": [200, 300, 400], "from_the_gas": {"about": "Of an ideal gas that is trapped at every collision, and then either leaves or takes this step, on 15 sites a nm². It assumes a free way to where the path begins, which may be a ready hole in the layer, so the real chance may be orders of magnitude lower.", "collisions_per_site_and_s_at_10_Pa": [5300.0, 4800.0, 4500.0], "log10_chance_per_collision_if_the_way_in_is_free": {"rev-vdW-DF2": [0.0, 0.0, 0.0], "r²SCAN+rVV10": [0.0, 0.0, 0.0], "optB88-vdW": [0.0, 0.0, 0.0], "RPBE": [-15.8, -13.7, -12.2], "range": [15.8, 13.7, 12.2], "range_without_RPBE": [0.0, 0.0, 0.0]}}}, "in_rev-vdW-DF2": {"apart": {"RuCp2*": "C to 1 Ru", "H*": "H to 3 Ru"}, "along_the_path": {"before": {"eV_against_the_top_on_the_structures_mesh": -0.11, "parting_C20–H21_Å": 1.19, "bonded": "C to 1 Ru"}, "top": {"eV_against_the_top_on_the_structures_mesh": 0.0, "parting_C20–H21_Å": 1.7, "bonded": "C to 1 Ru"}, "after": {"eV_against_the_top_on_the_structures_mesh": -0.01, "parting_C20–H21_Å": 1.97, "bonded": "C to 1 Ru"}}, "at_the_top": {"bonds_to_the_slab_Å": {"C20–Ru(s)": [2.14]}, "own_bonds_Å": {"Ru1–C2": 2.21, "Ru1–C4": 2.22, "C2–C4": 1.43, "Ru1–C6": 2.22, "C4–C6": 1.43, "Ru1–C8": 2.19, "C6–C8": 1.43, "Ru1–C10": 2.19, "C2–C10": 1.43, "C8–C10": 1.44, "Ru1–C12": 2.19, "Ru1–C14": 2.19, "C12–C14": 1.42, "Ru1–C16": 2.19, "C14–C16": 1.43, "Ru1–C18": 2.19, "C16–C18": 1.42, "Ru1–C20": 2.24, "C12–C20": 1.46, "C18–C20": 1.46, "Ru1–H21": 1.64}, "bader_charge_e": 0.44, "bader_charges_e": {"Ru1": 0.69, "C2": -0.09, "C4": -0.07, "C6": -0.09, "C8": -0.1, "C10": -0.1, "C12": -0.09, "C14": -0.09, "C16": -0.09, "C18": -0.1, "C20": -0.22}, "work_function_eV": {"the_layer_alone": 6.42, "with_it": 4.67}, "wavenumbers_cm-1": "317i 31 38 59 73 76 143 149 210 215 336 372 382 413 421 497 566 579 584 596 623 802 807 812 816 819 826 836 843 849 880 890 898 927 986 995 998 1034 1038 1044 1055 1101 1105 1150 1239 1271 1332 1346 1352 1384 1388 1396 1408 1767 3123 3137 3139 3147 3149 3155 3157 3163 3170", "to_the_nearest_spectators_Å": ["H19–O(l) 2.28", "H13–O(l) 2.32", "H19–O(l) 2.55"], "structure_Å": "Ru1 0.00 0.00 3.83; C2 -0.76 -2.03 4.30; H3 -1.72 -2.41 3.95; C4 0.48 -2.16 3.60; H5 0.62 -2.65 2.64; C6 1.52 -1.53 4.37; H7 2.56 -1.47 4.08; C8 0.91 -1.01 5.55; H9 1.42 -0.47 6.34; C10 -0.50 -1.32 5.51; H11 -1.23 -1.05 6.27; C12 0.84 1.78 2.89; H13 1.88 1.84 2.56; C14 0.39 2.12 4.19; H15 1.02 2.49 5.00; C16 -1.02 1.90 4.25; H17 -1.67 2.06 5.10; C18 -1.44 1.41 2.98; H19 -2.46 1.15 2.72; C20 -0.29 1.36 2.07; H21 -0.04 -0.31 2.22; Ru(s) -0.31 1.16 -0.06; O(l) -2.97 -0.43 1.16; O(l) 3.74 1.89 1.17; O(l) -4.32 1.95 1.17"}}, "notes": ["In RPBE the reactant lies above the free molecule at this structure, so barriers and rates from that state mean little there."], "doubts": ["The barrier to getting through the layer from the gas has no estimate here, and may be what limits this step.", "Some of these results are doubtful; see the notes after them."], "notes_on_the_results": {"doubts": ["Past the top the piece that leaves is bonded to the complex's own metal atom, and not yet to the slab. DFT didn't follow the rest of the way, so the barrier may be too low."]}, "run_times": ["a search for a fragment's layers with the learned potential PET-MAD (137 atoms): 3,325 s on 16 vCPUs (AMD EPYC).", "anneals by molecular dynamics, and relaxations with a learned potential, and not DFT (116 atoms): 103 s on one shared H100.", "relaxations with a learned potential, and not DFT (116 atoms): 1 s on one shared H100.", "rev-vdW-DF2 relaxation of a slab in our DFT code, 4 runs (116 atoms): 72 to 121 s each on 16 vCPUs (AMD EPYC).", "rev-vdW-DF2 single point on a slab in our DFT code, with a search for lower electronic states, 4 runs (116 to 137 atoms): 77 to 1,145 s each on 16 vCPUs (AMD EPYC).", "a search for a fragment's poses with the learned potential PET-MAD (121 atoms): 428 s on 16 vCPUs (AMD EPYC).", "a search for a step's saddles with the learned potential PET-MAD, 2 runs (121 to 137 atoms): 1,082 to 1,520 s each on 16 vCPUs (AMD EPYC).", "a search for a fragment's poses among spectators with the learned potential PET-MAD (137 atoms): 262 s on 16 vCPUs (AMD EPYC).", "rev-vdW-DF2 search for a saddle and its ends in our DFT code, with the learned potential PET-MAD choosing the steps (137 atoms): 2,322 s on 16 vCPUs (AMD EPYC).", "r²SCAN+rVV10 single point on a slab in our DFT code, with a search for lower electronic states, 2 runs (116 to 137 atoms): 423 to 572 s each on 16 vCPUs (AMD EPYC).", "optB88-vdW single point on a slab in our DFT code, with a search for lower electronic states, 2 runs (116 to 137 atoms): 109 to 139 s each on 16 vCPUs (AMD EPYC).", "RPBE single point on a slab in our DFT code, with a search for lower electronic states, 2 runs (116 to 137 atoms): 77 to 102 s each on 16 vCPUs (AMD EPYC).", "rev-vdW-DF2 force constants of an adsorbate by finite differences in our DFT code, 4 runs (137 atoms): 964 to 1,354 s each on 16 vCPUs (AMD EPYC)."]}